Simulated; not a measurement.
{"formula": "K4Rh3IrS8", "space_group": "R-3m", "property": "orbital make-up of the electronic states", "method": {"name": "r²SCAN, with Löwdin's projections of the states", "program": "our DFT code", "known_error": "In our tests on 61 crystals, our DFT code and VASP agreed within 0.05 eV on a centre and 1 point on a share nine times in ten, but another choice of orbitals often changes a share by 10 to 60% of itself, and typically moves a centre by 0.1 eV, or by 0.3 for an early metal's d and 0.7 for a metal's p."}, "notes": ["Our DFT code projects the states on free atoms' orbitals, made orthogonal by Löwdin's method, and our own script averages over energy, so counts and shares are approximate.", "A shell's centre is the mean energy of the middle 80% of its filled states, over all its element's atoms, and its marks are the means around their 10% and 90% points. Its count includes its share of the bonds, so a formally empty shell has one too.", "Energies are from the valence-band top, and states are counted down to −12 eV, or −17 for K 3p and S 3p. A shell may have gaps between its marks, so its centre is a mean and needn't be a level. Weight in a distant band can pull a mark far out, and the centre too.", "The shares of the highest filled and the lowest empty state are means over any states that are degenerate with them. Those within 0.3 eV can differ, since a flatter band nearby can outweigh that state.", "The rest of the states lies in shells that aren't named, such as most elements' outer s, or in no orbital, as between the atoms. Most metals' empty p shells aren't projected on, so their neighbours' counts and shares take in part of that weight.", "These states are calculated without spin–orbit coupling, which would split Ir 5d.", "The remaining notes are on the crystal's structure and ground state.", "The gap in r²SCAN is typically 20 to 30% too narrow, by our tests."], "structure": {"cell": {"a": 7.376, "c": 20.332}, "sites": [["K", "3a", 0, 0, 0], ["K", "9e", 0.5, 0, 0], ["Rh", "9d", 0.5, 0, 0.5], ["Ir", "3b", 0, 0, 0.5], ["S", "6c", 0, 0, 0.2231], ["S", "18h", 0.1664, 0.8336, 0.556]], "relaxed_in": "r²SCAN", "starting_structure": "a calculated one from the Alexandria database"}, "values": {"filled_shells": {"K 3p": {"electrons_per_atom": 6.0, "centre_eV": -14.36, "lower_mark_eV": -14.7, "upper_mark_eV": -13.8}, "Rh 4d": {"electrons_per_atom": 7.8, "centre_eV": -2.43, "lower_mark_eV": -5.1, "upper_mark_eV": -0.7}, "Ir 5d": {"electrons_per_atom": 7.6, "centre_eV": -2.49, "lower_mark_eV": -5.3, "upper_mark_eV": -0.4}, "S 3p": {"electrons_per_atom": 4.7, "centre_eV": -3.4, "lower_mark_eV": -5.5, "upper_mark_eV": -0.8}}, "shares_within_0.3_eV_of_the_valence_band_top_percent": {"S 3p": 40, "Ir 5d": 30, "Rh 4d": 26, "the rest": 5}, "shares_within_0.3_eV_of_the_conduction_band_bottom_percent": {"Rh 4d": 44, "S 3p": 32, "Ir 5d": 1, "the rest": 23}, "shares_of_the_highest_filled_state_percent": {"S 3p": 44, "Rh 4d": 33, "Ir 5d": 21, "the rest": 3}, "shares_of_the_lowest_empty_state_percent": {"Rh 4d": 47, "S 3p": 25, "the rest": 28}}, "ground_state": {"method": "r²SCAN", "program": "our DFT code", "energy_above_hull_meV_per_atom": 0, "magnetic_order": "none"}, "notes_on_the_results": {"notes": ["The highest energy at which K 3p holds most of the states is −13.93 eV, with no empty range between that and the next filled states."]}, "run_times": {"this_property": ["Our DFT code, r²SCAN single point with density of states (16 atoms, 4×4×4 k-mesh, 9×9×9 k-mesh for the density of states): 33 s on 16 vCPUs (Intel Xeon)."]}}